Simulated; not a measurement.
{"formula": "Ca2Rh3Al", "space_group": "R-3m", "property": "relaxed structure and formation energy", "method": {"name": "r²SCAN", "program": "dft", "known_error": "On alloys and other crystals with few anions or none in our tests, it missed measured formation enthalpies by 0.05 eV per atom and volumes by 1.5% on average. Its competing phases and elements may have used any of our builds. Put on one zero, their energies agreed within 0.13 meV per atom in nine of ten, but about one magnetic run in fifty ended in another state."}, "notes": ["A learned potential took the relaxation's first steps, and DFT finished it. No distortion of lower symmetry was looked for, except any that an order of spins or orbitals brings, so the crystal may be unstable against one.", "The hull is built from a list of measured and predicted phases of these elements, in the same method. Most of those were relaxed by a learned potential and then loosely by DFT, which in a few left the potential's cell as it was.", "In our tests the cohesive energies of 22 transition metals missed by 0.4 eV per atom on average, and a compound carries its elements' errors in proportion.", "The states at the Fermi level are averaged over about 0.1 eV.", "The formation energy is relative to fcc Ca, fcc Rh and fcc Al.", "Our list of phases has no other structure of this formula, so none was compared."], "structure": {"cell": {"a": 5.555, "c": 11.951}, "sites": [["Ca", "6c", 0, 0, 0.3727], ["Rh", "9d", 0.5, 0, 0.5], ["Al", "3a", 0, 0, 0]], "relaxed_in": "r²SCAN", "before_relaxation": {"source": "a calculated one from the Alexandria database", "space_group": "R-3m", "cell": {"a": 5.592, "c": 12.067}, "sites": [["Ca", "6c", 0, 0, 0.3729], ["Rh", "9d", 0.5, 0, 0.5], ["Al", "3a", 0, 0, 0]]}}, "values": {"formation_energy_eV_per_atom": -0.651, "energy_above_hull_meV_per_atom": 3, "cohesive_energy_eV_per_atom": 4.66, "band_gap_eV": 0.0, "states_at_fermi_level_per_eV_per_atom": 0.42, "unenhanced_sommerfeld_coefficient_mJ_per_K2_per_mol_of_atoms": 0.99, "density_g_per_cm3": 6.49, "volume_Å3_per_atom": 17.74, "magnetic_order": "none", "dimensions_of_bonding": 3, "is_polar": false, "nearest_neighbours_Å": {"Rh–Al": 2.56, "Ca–Rh": 2.94}, "neighbours": {"Ca": "9 Rh (3 at 2.94 and 6 at 3.17 Å), 4 Ca (1 at 3.04 and 3 at 3.34 Å) and 3 Al at 3.24 Å", "Rh": "2 Al at 2.56 Å, 4 Rh at 2.78 Å and 6 Ca (2 at 2.94 and 4 at 3.17 Å) [icosahedron]", "Al": "6 Rh at 2.56 Å and 6 Ca at 3.24 Å [icosahedron]"}, "lowest_mixture_of_other_formulas": [{"formula": "CaRh2", "space_group": "P6_3/mmc", "share_of_atoms": 0.375, "formation_energy_eV_per_atom": -0.448, "structure_is_by_analogy": true}, {"formula": "RhAl", "space_group": "Pm-3m", "share_of_atoms": 0.333, "formation_energy_eV_per_atom": -1.167, "structure_is_from": "the Materials Project"}, {"formula": "Ca5Rh2", "space_group": "C2/c", "share_of_atoms": 0.292, "formation_energy_eV_per_atom": -0.333, "structure_is_from": "Alexandria"}], "energy_above_that_mixture_meV_per_atom": 3}, "notes_on_the_results": {"notes": ["The relaxed crystal is itself among the listed phases, one from Alexandria.", "No lower state came from starting with parallel spins."]}, "run_times": {"relaxation_and_ground_state": ["The learned potential PET-MAD, first guess at the structure, which DFT may not use (6 atoms): 10 s on 4 vCPUs (Intel Xeon).", "r²SCAN single point, 5 runs (6 atoms): from 8 s (7×7×7 k-mesh, light settings) to 14 s (10×10×10 k-mesh) on 4 vCPUs (AMD EPYC), summing to 49 s.", "r²SCAN relaxation (6 atoms, 7×7×7 k-mesh, 5 steps): 14 s on 4 vCPUs (AMD EPYC).", "r²SCAN single point with band energies (6 atoms, 484 k-points, bands at 247 k-points): 16 s on 4 vCPUs (AMD EPYC).", "Together these used 5.9 vCPU-minutes."]}}